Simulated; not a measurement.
{"formula": "YTaO2(TeO3)2", "space_group": "Cmce", "property": "refractive index and optical absorption", "method": {"name": "r²SCAN by independent particles, moved to HSE06's gap, without excitons, local fields, phonons or spin–orbit coupling", "program": "dft", "known_error": "In our tests on 54 crystals with direct gaps over 1.2 eV, it missed the refractive index measured below the gap by 3% on average, while Abbe numbers were about a quarter too high, and absorption near the edge was often only half the measured."}, "notes": ["If p, d or f levels of Te form a band edge, spin–orbit coupling mixes them, which can brighten a weak or forbidden transition, though not one that parity forbids.", "The onsets share the error of HSE06's gap. In our tests on 35 oxides of early transition metals to which it gave over 4 eV, HSE06's gap was always wider than the measured one, mostly an edge of absorption, by 1.0 eV on average.", "The remaining notes are on the crystal's structure and ground state.", "In a wide-gap oxide of Ti, V, Nb, Ta, Mo or W, the gap in r²SCAN is typically 0 to 15% below the measured edge of absorption, by our tests."], "structure": {"cell": {"a": 7.633, "b": 7.928, "c": 21.982}, "sites": [["Y", "8d", 0.2474, 0, 0], ["Ta", "8e", 0.25, 0.0085, 0.25], ["Te", "8f", 0, 0.1781, 0.131], ["Te", "8f", 0, 0.1912, 0.3935], ["O", "8e", 0.25, 0.275, 0.25], ["O", "8f", 0, 0.0185, 0.5645], ["O", "8f", 0, 0.0245, 0.2708], ["O", "8f", 0, 0.0706, 0.0558], ["O", "16g", 0.1852, 0.0375, 0.1607], ["O", "16g", 0.1898, 0.2433, 0.9431]], "relaxed_in": "r²SCAN", "starting_structure": "a guess, made by putting other elements into another crystal's structure, and relaxing or resizing it with learned potentials"}, "values": {"refractive_index_at_long_wavelengths": 2.08, "electronic_permittivity": 4.33, "refractive_index_at_589_nm": 2.13, "refractive_index_at_589_nm_by_polarisation": {"along a": 2.21, "along b": 2.11, "along c": 2.07}, "birefringence_at_long_wavelengths": 0.123, "birefringence_at_589_nm": 0.138, "abbe_number": 29, "onset_of_direct_absorption_at_1_per_μm_eV": 4.96, "onset_above_band_gap_eV": 0.69, "onset_of_direct_absorption_at_10_per_μm_eV": 5.28, "direct_absorption_at_589_nm_per_μm": 0, "efficiency_of_an_ideal_solar_cell_0.5_μm_thick_by_direct_absorption_percent": 0.0}, "ground_state": {"method": "r²SCAN", "program": "dft", "energy_above_hull_meV_per_atom": 0, "magnetic_order": "none"}, "notes_on_the_results": {"notes": ["Every transition is moved up by 0.99 eV, which makes the least direct gap 4.33 eV, as in HSE06. The band gap in HSE06 is 4.27 eV, and without phonons nothing is absorbed between the two.", "The transition across r²SCAN's least direct gap, at Γ, is forbidden or nearly so: its Kane energy 2|p|²/m is under 0.01 eV. The first transition at that point whose mean Kane energy is 1 eV or more lies 0.84 eV higher.", "Direct absorption that is under 1 per μm, but can still matter in a thick piece, begins at the least direct gap of 4.33 eV.", "The polarisations' onsets lie close together: their spread, from where one reaches 1 per μm to where all do, is 0.06 eV.", "Up to 11 eV, the mean ε₂, smoothed by 0.1 eV, has a peak of 6.7 at 6.8 eV.", "Spin–orbit coupling, which is left out, narrows the band gap by 0.06 eV, but hardly changes the least direct one."]}, "run_times": {"this_property": ["HSE06 single point with band energies (48 atoms, 15 k-points, bands at 6 k-points): 38 s on 32 vCPUs (AMD EPYC).", "r²SCAN single point with independent-particle optics (48 atoms, 24 k-points, 12-point k-mesh for the optics, 390 bands, k·p interpolation between the k-points): 4.3 min on 4 vCPUs (AMD EPYC).", "r²SCAN single point with independent-particle optics (48 atoms, 24 k-points, 1 k-point for the optics, 115 empty bands): 26 s on 16 vCPUs (AMD EPYC).", "Together these used 44 vCPU-minutes."]}}